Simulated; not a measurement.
{"formula": "Ag3BO3", "space_group": "R-3c", "property": "point defect", "of": {"defect": "Sr on Ag's site"}, "method": {"name": "r²SCAN supercell at one k-point, searched from several starting structures in PBEsol, corrected for its size, and set against HSE06's band edges", "program": "VASP 6.6.1, with our DFT code for the band edges and the permittivity, and pydefect 0.10.1 for the correction"}, "notes": ["Charges from +1 to −1 were calculated, in a supercell of 56 atoms whose images lie 9.9 Å apart. There, at one mean-value k-point, away from Γ, VASP relaxed nine defect structures with PBEsol, and then, with r²SCAN, the best at each charge that the defect held. A relaxation stops, often at its first step in the second functional, once it is predicted to gain under 4 meV more in the first or 8 meV in the second, and that gain is counted. One that runs out of steps may have up to 50 meV left. The size correction (after Kumagai and Oba) uses a static permittivity of 9.0 to 14.2 by axis.", "Only the nearest neighbours are listed, so longer bonds may be left out.", "The remaining notes are on the crystal's structure and ground state.", "r²SCAN puts Cu's and Ag's filled d levels too high, so such a compound's gap is typically 0.8 to 1.5 eV too narrow, and can close."], "caution": "Some of these results are doubtful; see the notes after them.", "values": {"stable_charges": null, "transition_levels": null, "formation_energy_with_fermi_level_at_valence_band_top_eV": null, "formation_energy_with_fermi_level_in_mid_gap_eV": null}, "structure": {"cell": {"a": 9.93, "c": 13.399}, "sites": [["Ag", "36f", 0.0025, 0.4945, 0.1232], ["B", "12c", 0, 0, 0.1252], ["O", "36f", 0.0093, 0.143, 0.1247]], "relaxed_in": "r²SCAN", "starting_structure": "a measured one from the Crystallography Open Database"}, "ground_state": {"method": "r²SCAN", "program": "our DFT code", "energy_above_hull_meV_per_atom": 0, "magnetic_order": "none"}, "notes_on_the_results": {"notes": ["The band edges are HSE06's, by our DFT code, 2.2 eV apart. Aligned by the mean electrostatic potential, HSE06's valence-band top lies 0.73 eV below r²SCAN's, and its conduction-band bottom 0.28 eV above r²SCAN's, whose gap is 1.20 eV with the supercell's settings. Unless it is said below, a deep level stays put while those edges move, so its depth changes by that edge's shift.", "The defect's levels aren't settled, since at a charge of −1 the whole cell rearranged. Started from the same rearrangement, the perfect supercell gains nothing that matters in PBEsol, so the rearrangement is the defect's own, and reaches too far for this cell.", "The study goes on without counting those runs of the defect, so none of the numbers below is settled. As the Fermi level rises through the gap, the defect's charge goes from +1 to 0. (+1/0) is shallow: no deeper state of its electron was found, and a hydrogen-like model with a calculated band mass of 0.59 free-electron masses binds it by roughly 0.073 eV.", "At a charge of +1, it has 5 O at 2.36 to 2.76 Å, where Ag had 2 O at 2.13 Å, and lies 0.4 Å off the site.", "Formation energy, not settled: 2.22 eV with the Fermi level in mid-gap (1.12 eV at the valence-band top and 3.26 eV at the conduction-band bottom), with chemical potentials, counted from the elements at 0 K, of −7.49 eV for Sr and −0.06 eV for Ag, in equilibrium with solid Ag₃O from the Materials Project, solid Ag₃B₅O₉ from the Materials Project and solid SrAgB₇O₁₂ from the Materials Project. By these energies the crystal can't form from O₂ at 1000 K and 1 bar (−1.10 eV for O), so the growth that needs the least of that gas is taken, whether or not it is the best.", "At a charge of −1 at least one starting structure didn't settle, or rearranged the whole cell, and is left out. At a charge of −1 the extra electrons spread widely from each of the search's usual starting structures that settled in PBEsol, whose conduction band lies too low. So two distorted starting structures were relaxed again at a k-point where that band lies 0.48 eV higher. The lowest structure that kept those electrons localised is the best at that charge back at the usual k-point, but its distortion reaches too far for this cell. A DX centre isn't ruled out.", "These further numbers aren't settled. Another state at a charge of −1 isn't counted, since the whole cell rearranged. If it is counted, then by r²SCAN's own states, at +1 and −1, (+1/−1) lies 0.05 eV below the conduction-band bottom."], "on_the_method": {"known_error": "Twenty donors' levels were 0.15 eV from measured ones on average, but the seven deeper than 0.1 eV were 0.4 off and the worst 1.4; formation energies were 0.5 eV off for Schottky and Frenkel pairs, nearly all in halides, and a like calculation of neutral oxygen vacancies was 0.8 eV off."}}, "run_times": {"this_property": ["Our DFT code, r²SCAN single point (28 atoms, 32 k-points): 12 s on 4 vCPUs (AMD EPYC).", "Our DFT code, HSE06 single point with band energies (28 atoms, 50 k-points, bands at 2 k-points): 3.4 min on 16 vCPUs (AMD EPYC).", "Our DFT code, r²SCAN single point with band energies (28 atoms, 54 k-points, bands at 4 k-points): 17 s on 4 vCPUs (AMD EPYC).", "Our DFT code, r²SCAN DFPT Γ-point phonons, permittivity and Born charges with their ground state (28 atoms, 80 k-points, further k-points of its own for the field's response): 3.0 min on 16 vCPUs (AMD EPYC).", "pydefect, finite-size charge corrections, 10 runs: 2 to 3 s each on 4 vCPUs, summing to 27 s.", "Its runs, timed or not, include those on the perfect crystal, and any on an element, but not those behind its hull of competing phases."]}}